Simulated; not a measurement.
{"formula": "Rh2FeSn", "space_group": "I4/mmm", "property": "relaxed structure and ground state", "method": {"name": "HSEsol", "program": "dft", "in_general": "The crystal is relaxed with density functional theory in a plane-wave PAW code, using HSEsol, a hybrid of PBEsol with a quarter of exact exchange at short range, with spin. DFT starts from a learned potential's guess (PET-MAD or PET-OMat) where that lies near the starting structure, and from the starting structure too where the guess goes far. A few collinear magnetic orders are tried wherever a moment survives, and the relaxation keeps the starting symmetry unless such an order lowers it. All this is at 0 K, for perfectly ordered crystals, without zero-point energy, spin–orbit coupling, a Hubbard U or long-range dispersion forces. Here r²SCAN relaxes each crystal first and searches its magnetic orders. HSEsol then relaxes it again on a coarser k-mesh, and its energy is corrected to the usual mesh by the change that r²SCAN shows between the two. In HSE06, where we tested it, that leaves an error of about 2 meV per atom in an insulator, and up to 20 in a metal. Where both functionals give a crystal no moments and a gap of over 0.15 eV, and r²SCAN shows that the coarser mesh displaces its structure, that is corrected in the same way.", "caveats": ["In a magnetic alloy or element, HSEsol has several states of the d orbitals, and one of lower symmetry may lie below this one. In our tests in HSE06 one did in four of eight such metals, by 0.04 to 0.21 eV per atom. Opposed spins can themselves lower the symmetry and reach such a state, so the difference between the two orders may be off by as much.", "HSEsol keeps HSE06's screening length, which HSE06's authors chose partly by its agreement with 13 solids' measured band gaps."]}, "notes": ["In a magnetic alloy or element, HSEsol has several states of the d orbitals, and one of lower symmetry may lie below this one. In our tests in HSE06 one did in four of eight such metals, by 0.04 to 0.21 eV per atom. Opposed spins can themselves lower the symmetry and reach such a state, so the difference between the two orders may be off by as much.", "HSEsol began from r²SCAN's result, and ran on a coarser k-mesh. Its energy is corrected to the usual mesh by the change that r²SCAN shows between the two, which in a metal leaves it uncertain by 5 to 20 meV per atom."], "values": {"volume_Å3_per_atom": 14.52, "density_g_per_cm3": 10.87, "formation_energy_eV_per_atom": -0.643, "band_gap_eV": 0.0, "magnetic_order": "ferromagnetic", "net_spin_moment_μB_per_formula_unit": 4.28, "largest_atomic_spin_moment_μB": 3.59}, "structure": {"cell": {"a": 4.114, "c": 6.865}, "sites": [["Rh", "4d", 0, 0.5, 0.25], ["Fe", "2a", 0, 0, 0], ["Sn", "2b", 0, 0, 0.5]], "relaxed_in": "HSEsol", "starting_structure": "a calculated one from the Materials Project", "before_relaxation": {"space_group": "I4/mmm", "cell": {"a": 4.131, "c": 7.022}, "sites": [["Rh", "4d", 0, 0.5, 0.25], ["Fe", "2a", 0, 0, 0], ["Sn", "2b", 0, 0, 0.5]]}}, "notes_on_the_results": {"notes": ["Relaxed Rh₂FeSn: space group I4/mmm, 4 atoms in the primitive cell, 14.52 Å³ per atom, 10.87 g/cm³", "Neighbours: Rh has 4 Fe at 2.68 Å, 4 Sn at 2.68 Å and 4 Rh at 2.91 Å [cuboctahedron]. Fe has 8 Rh at 2.68 Å and 4 Sn at 2.91 Å [cuboctahedron]. Sn has 8 Rh at 2.68 Å and 4 Fe at 2.91 Å [cuboctahedron].", "Formation energy: −0.643 eV per atom, from fcc Rh (space group Fm-3m), ferromagnetic bcc Fe (space group Im-3m) and grey Sn (space group Fd-3m).", "Magnetism: ferromagnetic, with a net moment of 4.28 μB per formula unit (μ₀M = 0.859 T). The moments within atomic spheres, whose radii are about 0.4 of each atom's shortest bond and so grow with it, are Rh 0.43, Fe 3.59 μB. r²SCAN searched the magnetic orders from ten collinear starts, and its best with opposed spins was then relaxed in HSEsol too. In HSEsol that lies 176 meV per Fe above parallel spins, give or take 80 on these k-meshes. In r²SCAN itself, the best order with opposed spins lies 127 meV per Fe above parallel spins.", "r²SCAN had relaxed the crystal to 14.93 Å³ per atom.", "Band gap (HSEsol): none, so it is a metal."]}, "run_times": {"this_calculation": ["r²SCAN single point, 13 runs: from 4 s (4 atoms, 144 k-points, spin-polarised) to 25 s (8 atoms, 300 k-points, spin-polarised, light settings) on 4 vCPUs, summing to 3.4 min.", "r²SCAN single point, 6 runs (spin-polarised): from 6 s (16 atoms, 144 k-points, light settings) to 17 s (16 atoms, 392 k-points) on 16 vCPUs, summing to 72 s.", "r²SCAN relaxation, 2 runs (4 atoms, spin-polarised): 17 s (600 k-points, 5 steps) and 52 s (3,456 k-points, 4 steps) on 4 vCPUs (Intel Xeon Platinum 8488C).", "r²SCAN relaxation, 4 runs (spin-polarised): from 8 s (8 atoms, 320 k-points, 5 steps) to 20 s (16 atoms, 243 k-points, 4 steps) on 16 vCPUs, summing to 62 s.", "r²SCAN single point (4 atoms, 600 k-points, spin-polarised, light settings): 20 s on 4 vCPUs (Intel Xeon).", "HSEsol single point, 4 runs (spin-polarised): from 58 s (4 atoms, 432 k-points) to 6.6 min (8 atoms, 216 k-points) on 16 vCPUs, summing to 12 min.", "HSEsol relaxation, 2 runs (spin-polarised): 9.1 min (4 atoms, 432 k-points, 6 steps) and 12 min (8 atoms, 216 k-points, 5 steps) on 16 vCPUs (AMD EPYC).", "Together these used 9.7 vCPU-hours."]}}